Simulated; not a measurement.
{"formula": "GeB2S4", "space_group": "Cccm", "property": "relaxed structure and formation energy", "method": {"name": "r²SCAN", "program": "dft", "known_error": "On compounds other than oxides and halides in our tests, it missed measured formation enthalpies by 0.06 eV per atom and volumes by 1.6% on average. Its competing phases and elements may have used any of our builds. Put on one zero, their energies agreed within 0.13 meV per atom in nine of ten, but about one magnetic run in fifty ended in another state."}, "notes": ["A learned potential took the relaxation's first steps, and DFT finished it. No distortion of lower symmetry was looked for, except any that an order of spins or orbitals brings, so the crystal may be unstable against one.", "The hull is built from a list of measured and predicted phases of these elements, in the same method. Most of those were relaxed by a learned potential and then loosely by DFT, which in a few left the potential's cell as it was.", "A label such as S1 counts that element's sites, in the structure's order.", "Our list of phases has no other structure of this formula, so none was compared.", "The gap in r²SCAN is typically 20 to 30% too narrow, by our tests."], "structure": {"cell": {"a": 5.146, "b": 9.616, "c": 9.637}, "sites": [["Ge", "4a", 0, 0, 0.25], ["B", "8l", 0.0006, 0.2561, 0], ["S", "8k", 0.25, 0.25, 0.1492], ["S", "8l", 0.2399, 0.8988, 0]], "relaxed_in": "r²SCAN", "before_relaxation": {"source": "a guess, made by putting other elements into a structure that a learned potential had relaxed, and scaling its cell", "space_group": "Cccm", "cell": {"a": 5.035, "b": 9.885, "c": 9.919}, "sites": [["Ge", "4a", 0, 0, 0.25], ["B", "8l", 0.0003, 0.2541, 0], ["S", "8k", 0.25, 0.25, 0.141], ["S", "8l", 0.2429, 0.8914, 0]]}}, "values": {"formation_energy_eV_per_atom": -0.321, "energy_above_hull_meV_per_atom": 125, "cohesive_energy_eV_per_atom": 4.33, "band_gap_eV": 2.03, "gap_is_direct": false, "least_direct_gap_eV": 2.25, "density_g_per_cm3": 3.1, "volume_Å3_per_atom": 17.03, "magnetic_order": "none", "dimensions_of_bonding": 3, "is_polar": false, "nearest_neighbours_Å": {"B–S": 1.92, "Ge–S": 2.88}, "neighbours": {"Ge": "8 S (4 at 2.88 and 4 at 2.89 Å)", "B": "4 S (1 at 1.92, 2 at 1.93 and 1 at 1.94 Å)", "S1": "2 B at 1.93 Å (84° apart) and 2 Ge at 2.89 Å", "S2": "2 B at 1.92 and 1.94 Å (84° apart) and 2 Ge at 2.88 Å"}, "lowest_mixture_of_other_formulas": [{"formula": "BS", "space_group": "C2/m", "share_of_atoms": 0.571, "formation_energy_eV_per_atom": -0.479, "structure_is_from": "our own calculations"}, {"formula": "GeS2", "space_group": "P2_1/c", "share_of_atoms": 0.429, "formation_energy_eV_per_atom": -0.402, "structure_is_from": "the Materials Project"}], "energy_above_that_mixture_meV_per_atom": 125}, "notes_on_the_results": {"notes": ["Through its 8 S, Ge shares edges with 2 Ge and 4 B, and corners with 4 Ge and 8 B. Through its 4 S, B shares edges with 2 Ge and 2 B, and corners with 4 Ge.", "The formation energy is relative to diamond Ge, α-rhombohedral B and orthorhombic S₈.", "No moments survive from a start with parallel spins.", "The band gap is indirect, from a point near k = (0.4, 0.04, 0) to a point near k = (0.19, 1, 0). The least direct gap lies at a point near k = (0.38, 0.23, 0). Here k is in the reciprocal axes of the conventional cell."]}, "run_times": {"relaxation_and_ground_state": ["The learned potential PET-MAD, first guess at the structure, which DFT may not use (14 atoms): 16 s on 4 vCPUs (AMD EPYC).", "r²SCAN single point (14 atoms, 48 k-points, spin-polarised): 18 s on 4 vCPUs (AMD EPYC).", "r²SCAN relaxation (14 atoms, 48 k-points, 6 steps): 16 s on 4 vCPUs (AMD EPYC).", "r²SCAN relaxation (14 atoms, 180 k-points, 2 steps): 6 s on 16 vCPUs (AMD EPYC).", "r²SCAN single point with band energies, 5 runs (14 atoms, 48 k-points): from 11 s (bands at 17 k-points) to 19 s (bands at 45 k-points) on 4 vCPUs (AMD EPYC), summing to 75 s.", "Together these used 9.9 vCPU-minutes."]}}